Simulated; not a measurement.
{"property": "migration barrier, by several methods", "host": "TiO2", "host_structure": "rutile", "defect": "interstitial Cu", "charge": 2, "unpaired_electrons": 1, "definition": "The highest point of the lowest path that was found on which the guest can travel without end in at least one direction, counted from the defect's lowest form (a form is a relaxed local minimum), at a fixed charge and spin. As for diffusion in equilibrium, the path needn't pass through that form, though a guest that starts there has to get out of it first. The guest may take a host atom's site while that atom stays beside it (within 3.3 Å for the lowest form, unless the path has a lower one, and about 4.5 Å on the way, or 0.3 Å more in the larger cell). It leaves out the energy to form the defect, and any trapping at others. That path is r²SCAN's, for travel along [0 0 1]. A rough first look in r²SCAN tried the charges +2, +1 and 0, and set aside 0, for which it had no lowest form that held its carriers. This one was taken as the lowest of the rest over part of the gap. It needn't be the stable one at a given Fermi level.", "in_every_method": "The structures are r²SCAN's, in fixed supercells on the host's r²SCAN lattice, and the other methods' values are at those. A method shares the doubts of those that it builds on. There is no zero-point, thermal or spin–orbit term, and the two functionals have no added dispersion term. The number of unpaired electrons is held. A charged cell has a uniform background, and no correction, which would nearly cancel in a barrier.", "check_against_measurements": "The only measured barriers of interstitials in oxides were of H, Li and He in TiO₂, SnO₂ and In₂O₃. The methods agreed far better with each other than with those. The search can miss a lower form or path, which no later method would mend, and a measured barrier can include trapping or be along a harder direction.", "methods": [{"method": "r²SCAN", "program": "dft", "how": "Plane-wave PAW DFT, on the host's r²SCAN lattice, with the supercell fixed and all atoms free. Forms were relaxed from many starts and joined by climbing-image elastic bands, in r²SCAN at 420 eV, in 72 sites with one mean-value k-point. The search then went on from its low forms and hops in 270 sites with one mean-value k-point. In all it took 52 relaxations and 26 bands in r²SCAN. r²SCAN's barrier is from single points on the deciding structures, at 520 eV with 2×2×2 k-points. Those runs were made earlier, and aren't among the times below.", "known_error": "It missed 5 measured barriers in oxides by 0.42 eV on average (at worst 1.16 too low).", "barrier_eV": 0.3}, {"method": "HSE06", "program": "dft", "how": "r²SCAN's value, plus the change from r²SCAN to HSE06 in self-consistent single points, in 72 sites at 520 eV with one mean-value k-point.", "known_error": "It missed 5 measured barriers in oxides by 0.44 eV on average (at worst 1.17 too low).", "barrier_eV": 0.31}, {"method": "RPA+ on r²SCAN's orbitals", "program": "dft", "how": "r²SCAN's value, plus the change from r²SCAN to exact exchange with random-phase correlation and a local short-range correction, evaluated once on r²SCAN's orbitals. That is for the whole cell of 72 sites at 500 eV, without the cores' correlation, at the one k-point (½, ½, 0).", "known_error": "It missed 5 measured barriers in oxides by 0.47 eV on average (at worst 1.16 too low). Another k-point moved its change by up to 0.24 eV in a test with a small gap, and by 0.03 or less in four others.", "barrier_eV": 0.26, "each_run_with_its_scf": ["15.7 minutes on 32 vCPUs, with 22 GiB", "16.2 minutes on 32 vCPUs, with 22 GiB"]}, {"method": "RPA+ on HSE06's orbitals", "program": "dft", "how": "HSE06's value, plus the change from HSE06 to exact exchange with random-phase correlation and a local short-range correction, evaluated once on HSE06's orbitals. That is for the whole cell of 72 sites at 500 eV, without the cores' correlation, at the one k-point (½, ½, 0).", "known_error": "It missed 5 measured barriers in oxides by 0.47 eV on average (at worst 1.16 too low). Other k-points moved its change by up to 0.05 eV in five hops in Si and Ge.", "barrier_eV": 0.27, "each_run_with_its_scf": ["22.0 minutes on 32 vCPUs, with 27 GiB", "23.5 minutes on 32 vCPUs, with 28 GiB"]}, {"method": "CCSD(T) embedded in RPA+", "program": "dft", "how": "The value in RPA+ on HSE06's orbitals, plus the change when coupled cluster with singles, doubles and perturbative triples replaces it for 49 electrons on and around 1 Cu and 4 O, in the same cell and at the same k-point. It keeps about 8 to 11 virtual natural orbitals for each occupied one, with an MP2 correction for more. The rest of the crystal stays in RPA+.", "known_error": "It missed 5 measured barriers in oxides by 0.46 eV on average (at worst 1.13 too low). A larger region or more virtual orbitals moved it by up to 0.03 eV in five simple closed-shell hops.", "barrier_eV": 0.21, "each_run_with_its_scf_and_rpa": ["62.4 minutes on 60 vCPUs, with 63 GiB", "61.8 minutes on 60 vCPUs, with 72 GiB"]}], "warnings_in_those_runs": {"correlation_precision": "With these settings, the correlated method runs partly below double precision."}, "structures": {"about": "r²SCAN's places in the smaller cell, in Å, of the atoms near the change, at the minimum and then at the saddle, where like atoms are paired by nearness. The saddle needn't lie beside the minimum, so the arrows needn't show a single hop, and an atom's periodic image may be nearer to the guest than the place that is shown. A star marks CCSD(T)'s region.", "unit_cell_ang": [[4.597, 0.0, 0.0], [0.0, 4.597, 0.0], [0.0, 0.0, 2.953]], "supercell_ang": [[9.194, 0.0, 0.0], [0.0, 9.194, 0.0], [4.597, 4.597, 8.86]], "atoms": ["Cu* 0.00 0.00 0.00 → 0.00 0.00 0.73", "O* -1.01 1.53 0.00 → -0.96 1.48 0.07", "O* 1.01 -1.53 0.00 → 0.95 -1.48 0.07", "O* 1.38 0.85 1.40 → 1.48 0.95 1.41", "O* -1.37 -0.84 1.39 → -1.48 -0.95 1.41", "O 1.37 0.84 -1.40 → 1.39 0.87 -1.44", "O -1.37 -0.85 -1.40 → -1.39 -0.87 -1.43", "Ti -2.62 0.06 0.00 → -2.57 0.03 -0.01", "Ti 2.62 -0.06 0.00 → 2.57 -0.02 0.00", "Ti -0.01 2.45 1.50 → 0.04 2.57 1.47", "Ti 0.02 -2.46 1.50 → -0.04 -2.57 1.48", "O 0.88 -1.41 2.93 → 0.87 -1.40 2.91", "O -0.88 1.41 2.93 → -0.88 1.39 2.91", "Ti 0.01 -2.45 -1.50 → 0.00 -2.28 -1.49", "Ti -0.02 2.46 -1.50 → 0.00 2.27 -1.50", "Ti 2.16 0.00 2.91 → 2.27 -0.01 2.97", "Ti -2.16 0.00 2.90 → -2.28 0.00 2.97"]}, "run_times": ["r²SCAN single point, in the DFT code, 2 runs (73 atoms): 15 to 16 s each on 16 vCPUs (AMD EPYC).", "HSE06 single point, in the DFT code, 2 runs (73 atoms): 79 to 80 s each on 16 vCPUs (AMD EPYC).", "RPA+ single point on r²SCAN's orbitals, in the DFT code, 2 runs (73 atoms): 946 to 975 s each on 32 vCPUs (AMD EPYC).", "RPA+ single point on HSE06's orbitals, in the DFT code, 2 runs (73 atoms): 1,320 to 1,411 s each on 32 vCPUs (AMD EPYC).", "CCSD(T) within RPA+ single point on HSE06's orbitals, in the DFT code, 2 runs (73 atoms): 3,710 to 3,745 s each on 60 vCPUs (Intel Xeon)."]}